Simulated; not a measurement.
{"subject": "Segregation of Mo in place of Si to the coincidence interface of tetragonal MoSi2(110) with N-terminated wurtzite AlN(000-1)", "series": ["Guests in place of Si at the coincidence interface of tetragonal MoSi2(110) with N-terminated wurtzite AlN(000-1), in which the guest changes", "Mo in place of Si at the interfaces of MoSi2 (C11b), in which the other material or the faces that meet changes"], "method": "Plane-wave PAW r²SCAN, at a cutoff of 510 eV, with no spin–orbit coupling, zero-point energy or entropy. The periodic cell has 153 sites and one guest for every 0.71 nm² of the interface, 9.0 Å from its images. Its size is fixed, and its second interface, whose atoms are held, is 15.7 Å away across the MoSi2. The learned potential PET-MAD proposed forms at the interface from 84 starts. r²SCAN relaxed 7 of those forms, mostly the likeliest to be lowest. The perfect crystal, in a cell of 81 sites, was searched likewise. A guest beside a vacancy wasn't tried, and a large one may lie lower there. Nor was it tried on the sites of the AlN or inside that, where it may lie lower. Relaxations ran to 0.015 eV/Å, looser than the program's default, on 6 k-points with a Gaussian smearing of 0.25 eV. Each energy is a single point on 30 k-points, at a smearing of 0.15 eV, with a search for lower electronic states, extrapolated to no smearing. In those the program solves a few k-points and interpolates to the rest, which isn't its default, and the search's trials take a coarser mesh. The other cells' meshes are about as dense. The other methods are such single points on r²SCAN's lowest structures, scaled to their own volume of MoSi2: PBEsol (480 eV, lengths × 0.9978) and RPBE (480 eV, lengths × 1.0101). Neighbours are an element's atoms up to 1.25 times as far as its nearest. A segregation energy is a form's energy less that of the guest's lowest form in the perfect crystal, so a negative one means that the interface binds it. The perfect crystal's lowest form was also relaxed in r²SCAN in a cell of 432 sites. That changes its lowest energy by -0.07 eV in r²SCAN, -0.08 eV in PBEsol and -0.06 eV in RPBE, and the segregation energies count from there. Whether the guest would dissolve or precipitate isn't tested.", "known_errors": "In our tests on 6 cases at interfaces, twice the area moved the lowest segregation energy by 0.04 eV on average (8% of the mean size, and at most 0.11 eV), and the change in the work of separation by 0.07 eV on average (8% of the mean size, and at most 0.18 eV). Harder searches on other potentials found a form over 0.05 eV lower, in the bulk or at the interface, in none of 20 random cases, and on the faces in 4 of 20. None of those tests had a compound wire or SiO2. In MoSi2 and WSi2 a defect's energy can converge slowly with the cell's size. So a weak binding's sign may differ at a lower coverage. ", "lab_check": "Too few measurements could be compared to pass or fail our segregation energies at interfaces. Against the only one, a loosely measured enthalpy at Al's interface with Al₂O₃, r²SCAN bound the guest too weakly, by 57% of the measured size.", "clean_interface": {"method": "r²SCAN", "surface_cells_of_wire_and_partner": [4, 9], "angle_between_their_shortest_lattice_vectors_deg": 0.1, "wire_strain_percent": 0, "partner_principal_strains_percent": [-2.8, -3.1], "wire_thickness_A": 15.7, "partner_thickness_A": 10.5, "wire_atoms_in_a_full_layer": 12, "wire_atoms_added_at_the_interface": 9, "wires_outer_layers": [{"atoms": 9, "spacing_from_the_partners_first_layer_A": 1.87}], "pairs_across_the_interface": {"Mo-Al": {"shortest_A": 3.15, "within_3.3_A": {"pairs_per_nm2": 9.9, "mean_A": 3.2}}, "Mo-N": {"shortest_A": 2.15, "within_2.7_A": {"pairs_per_nm2": 4.2, "mean_A": 2.19}}, "Si-Al": {"shortest_A": 2.7, "within_2.78_A": {"pairs_per_nm2": 2.8, "mean_A": 2.71}}, "Si-N": {"shortest_A": 1.78, "within_2.18_A": {"pairs_per_nm2": 8.5, "mean_A": 1.81}}}, "work_of_separation_J_m2": 4.96, "parted_face": "The faces keep the interface's own arrangement or number of atoms, so they aren't both perfect.", "work_of_adhesion_against_a_perfect_face_J_m2": 3.94, "work_of_parting_one_layer_within_the_wire_J_m2": 3.26, "found_by": "learned potentials' searches over translations and the number of the wire's formula units, with the lowest forms relaxed in r²SCAN. The orientation and termination were chosen, and the interface was kept sharp."}, "in_the_perfect_crystal": [{"form": "in place of Si", "r²SCAN": {"site_without_the_guest": {"neighbours": "9 Si at a mean 2.88 Å and 5 Mo at a mean 2.60 Å", "Voronoi_volume_A3": 13.4}, "guest_to_neighbours_A": {"Mo": [2.56, 2.67, 2.67, 2.67, 2.67], "Si": [2.65, 2.65, 2.65, 2.65, 2.67, 3.18, 3.18, 3.19, 3.19]}, "guest_Voronoi_volume_A3": 13.9, "largest_move_of_the_host_A": 0.06, "guest_Bader_charge_e": 0.44, "guest_Hirshfeld_moment_muB": 0.85}, "PBEsol": {"guest_Hirshfeld_moment_muB": 0.55}, "RPBE": {"guest_Hirshfeld_moment_muB": 0.68}}], "at_the_interface": [{"form": "in place of Si, 2.4 Å from the plane", "such_places_per_nm2": 1.41, "r²SCAN": {"site_without_the_guest": {"neighbours": "5 Si at a mean 2.62 Å and 4 Mo at a mean 2.62 Å", "Voronoi_volume_A3": 14.9}, "guest_off_that_site_A": 0.65, "guest_to_neighbours_A": {"Si": [2.48, 2.58, 2.59, 2.67, 2.69, 2.78], "Mo": [2.68, 2.69, 2.86, 3.25]}, "guest_Voronoi_volume_A3": 15.4, "largest_move_of_the_host_A": 0.28, "guest_Bader_charge_e": 0.36, "guest_Hirshfeld_moment_muB": 0.0, "segregation_energy_eV": -3.58}, "PBEsol": {"guest_Hirshfeld_moment_muB": 0.0}, "RPBE": {"guest_Hirshfeld_moment_muB": 0.0}}, {"form": "in place of Si, 2.4 Å from the plane", "such_places_per_nm2": 1.41, "r²SCAN": {"site_without_the_guest": {"neighbours": "5 Si at a mean 2.63 Å and 4 Mo at a mean 2.61 Å", "Voronoi_volume_A3": 15.1}, "guest_off_that_site_A": 0.66, "guest_to_neighbours_A": {"Si": [2.52, 2.6, 2.63, 2.67, 2.68, 2.77], "Mo": [2.68, 2.7, 2.83, 3.26]}, "guest_Voronoi_volume_A3": 15.5, "largest_move_of_the_host_A": 0.27, "guest_Bader_charge_e": 0.38, "guest_Hirshfeld_moment_muB": 0.0, "segregation_energy_eV": -3.58}}, {"form": "in place of Si, 0.9 Å from the plane (the roomiest site)", "such_places_per_nm2": 1.41, "r²SCAN": {"site_without_the_guest": {"neighbours": "1 N at a mean 1.81 Å and 3 Si at a mean 2.68 Å", "Voronoi_volume_A3": 15.5}, "guest_to_neighbours_A": {"N": [2.03], "Mo": [2.48, 2.56, 3.03], "Si": [2.5, 2.66, 2.81]}, "guest_Voronoi_volume_A3": 16.2, "largest_move_of_the_host_A": 0.27, "guest_Bader_charge_e": 0.58, "guest_Hirshfeld_moment_muB": 0.0, "segregation_energy_eV": -3.06}}, {"form": "in place of Si, 0.9 Å from the plane", "such_places_per_nm2": 1.41, "r²SCAN": {"site_without_the_guest": {"neighbours": "1 N at a mean 1.81 Å and 3 Si at a mean 2.68 Å", "Voronoi_volume_A3": 15.4}, "guest_to_neighbours_A": {"N": [2.03], "Si": [2.48, 2.66, 2.8], "Mo": [2.49, 2.59, 3.02]}, "guest_Voronoi_volume_A3": 16.2, "largest_move_of_the_host_A": 0.25, "guest_Bader_charge_e": 0.56, "guest_Hirshfeld_moment_muB": 0.0, "segregation_energy_eV": -3.04}}, {"form": "in place of Si, 3.0 Å from the plane", "such_places_per_nm2": 1.41, "r²SCAN": {"site_without_the_guest": {"neighbours": "5 Si at a mean 2.59 Å and 4 Mo at a mean 2.64 Å", "Voronoi_volume_A3": 14.8}, "guest_off_that_site_A": 0.55, "guest_to_neighbours_A": {"Si": [2.44, 2.54, 2.7, 2.76, 2.84, 3.01], "Mo": [2.6, 2.66, 2.87, 3.24]}, "guest_Voronoi_volume_A3": 15.9, "largest_move_of_the_host_A": 0.42, "guest_Bader_charge_e": 0.34, "guest_Hirshfeld_moment_muB": 0.0, "segregation_energy_eV": -2.45}}, {"form": "in place of Si, 3.0 Å from the plane", "such_places_per_nm2": 1.41, "r²SCAN": {"site_without_the_guest": {"neighbours": "5 Si at a mean 2.59 Å and 4 Mo at a mean 2.65 Å", "Voronoi_volume_A3": 14.9}, "guest_off_that_site_A": 0.54, "guest_to_neighbours_A": {"Si": [2.43, 2.53, 2.72, 2.78, 2.79, 3.03], "Mo": [2.6, 2.65, 2.91, 3.25]}, "guest_Voronoi_volume_A3": 15.9, "largest_move_of_the_host_A": 0.39, "guest_Bader_charge_e": 0.33, "guest_Hirshfeld_moment_muB": 0.0, "segregation_energy_eV": -2.44}}, {"form": "in place of Si, 3.3 Å from the plane (the tightest site)", "such_places_per_nm2": 1.41, "r²SCAN": {"site_without_the_guest": {"neighbours": "5 Mo at a mean 2.56 Å and 6 Si at a mean 2.72 Å", "Voronoi_volume_A3": 13.2}, "guest_to_neighbours_A": {"Mo": [2.45, 2.46, 2.6, 2.69, 2.94], "Si": [2.53, 2.65, 2.68, 2.69, 2.88, 2.97]}, "guest_Voronoi_volume_A3": 13.9, "largest_move_of_the_host_A": 0.15, "guest_Bader_charge_e": 0.38, "guest_Hirshfeld_moment_muB": 0.0, "segregation_energy_eV": -0.97}}], "lowest_form": {"segregation_energy_eV": {"r²SCAN": -3.58, "PBEsol": -3.47, "RPBE": -3.32}, "agreement": "The methods agree on the sign. In r²SCAN, PBEsol and RPBE the interface binds the guest. They span 0.26 eV, or 7% of the largest."}, "cohesion": {"method": "The cell is parted between its two materials by 13 Å of vacuum, with a dipole correction, and relaxed. The change in the work of separation is the guest's energy on the faces less that in its lowest form at the interface (Rice and Wang's measure), so a positive one strengthens it and a negative one embrittles it. This is ideal brittle parting, with no plasticity, and it matters only as far as the guest gathers there. r²SCAN relaxed 5 of the potential's forms on the faces. The two materials stay joined at the cell's second interface.", "lab_check": "This sort missed its lab check, of the sign of a guest's effect on adhesion. With the guest in the lowest form that counted on either face, r²SCAN (in some cases r²SCAN+rVV10) had the right sign in 12 of 13 cases where it lowers a measured adhesion, and in 6 of 11 where it raises one (3 of 11 before we found values on oxides' faces unsound, and stopped counting them). With the guest kept on the wire's face those were 9 of 13 and 9 of 11. Most of the measurements are loose, and a bare face can be far more reactive than a real one.", "doubts": ["Some of these results are doubtful; see the notes after them."], "with_the_guest_on_the_face_of_the_wire": {"form": "in place of Si, 1.6 Å beneath the outermost plane of the face of MoSi2", "r²SCAN": {"site_without_the_guest": {"neighbours": "5 Si at a mean 2.57 Å and 4 Mo at a mean 2.62 Å", "Voronoi_volume_A3": 14.6}, "guest_off_that_site_A": 1.07, "guest_to_neighbours_A": {"Si": [2.59, 2.64, 2.66, 2.69, 2.73, 2.88], "Mo": [2.7, 2.9, 2.94, 2.99]}, "guest_Voronoi_volume_A3": 17.1, "largest_move_of_the_host_A": 1.56, "guest_Bader_charge_e": 0.54, "guest_Hirshfeld_moment_muB": 0.0, "change_in_work_function_eV": 0.04, "segregation_energy_eV": -4.45}, "PBEsol": {"guest_Hirshfeld_moment_muB": 0.0}, "RPBE": {"guest_Hirshfeld_moment_muB": 0.0}, "change_in_work_of_separation_eV_per_guest": {"r²SCAN": -0.87, "PBEsol": -0.84, "RPBE": -0.76}, "at_this_coverage": {"r²SCAN": {"J_m2": -0.2, "percent_of_the_clean_work": -4.0}}, "agreement": "The methods agree on the sign. In r²SCAN, PBEsol and RPBE it lowers the work of this parting, which may not be the easiest. They span 0.11 eV, or 13% of the largest."}, "with_the_guest_on_the_face_of_the_other_material": "No form there counted, so there's no value, though that parting may be the easier one.", "notes_on_the_results": {"doubts": ["A form that counts on the faces moves three or more of the host's atoms by over 0.6 Å in this narrow cell, so its energy may depend on the coverage. ", "In r²SCAN, PBEsol and RPBE, on the faces, the cell without the guest is magnetic, and the guest can change its moments.", "The clean MoSi2 parts more easily within itself, so this isn't where the joint would break, and its own atoms may also gain by staying on the other face.", "So its faces are metastable, and the value of a guest that disturbs them is unsure by up to about 1.1 eV."]}}, "structure": {"about": "The lowest form at the interface, relaxed in r²SCAN, in Å, from the guest outwards. The interface is normal to z.", "cell": [[9.035, 0.0, 0.0], [4.496, 7.837, 0.0], [1.153, 0.649, 26.192]], "atoms": "Mo 0.00 0.00 0.00; Si -1.80 -0.44 1.65; Si 2.08 1.30 -0.80; Si -0.25 1.96 1.68; Si -0.12 -2.57 -0.69; Mo -0.19 2.56 -0.79; Mo 2.19 -1.34 -0.80; Si -2.24 1.10 -0.99; Si 1.97 -1.05 1.65; Mo -2.40 -1.37 -0.75; Si -1.23 -0.70 -2.92; Mo 0.99 0.61 -3.03; Mo -2.74 1.95 1.26; Si 1.00 -1.99 -2.97; N -1.36 -0.79 3.36; Si -1.24 1.92 -3.05; N 0.20 1.81 3.38; N 1.69 -0.81 3.40; Al 0.17 0.06 3.98; Si 0.69 -3.69 1.58; Si 3.84 1.42 1.57; Si 2.11 3.85 -0.52; Si 4.34 0.10 -0.85; Si 3.24 -0.70 -3.02; Si 0.97 3.23 -2.98; Mo -1.26 -3.31 -2.97; Mo -4.39 -0.98 1.28; Mo -3.55 0.62 -3.02; N 0.19 -3.43 3.31; Si 3.23 1.95 -3.00; N -2.80 1.80 3.50; Al -1.30 -2.54 3.95; Si -3.27 -3.32 1.57; N 3.24 1.79 3.28; Al -2.86 0.09 4.08; Si -3.51 -2.00 -3.00; Al -1.33 2.69 4.08; Al 1.74 2.66 3.95; Al 1.71 -2.57 4.05; Mo 4.29 2.65 -0.71; Al 3.23 0.05 4.02; Si -0.13 -0.05 -5.25; Si -4.62 -2.68 -0.78; N -2.80 -3.43 3.31; N -4.32 -0.82 3.47; Si 2.10 1.25 -5.25; Mo 2.12 -1.37 -5.26; Mo -0.15 2.57 -5.26; N 0.20 0.08 5.86; Si -0.16 -2.67 -5.23; Mo -2.40 -1.35 -5.24; Si -2.41 1.25 -5.28; Al -4.32 -2.54 4.05; N -1.28 -2.53 5.84; N -2.80 0.09 5.95; N 1.72 2.69 5.84; N 1.70 -2.53 5.92; N -1.30 2.69 5.95; N 3.21 0.09 5.90; Al -1.30 -0.79 6.54; Al 4.73 2.67 4.02; Al 0.21 1.82 6.54; Al 1.70 -0.78 6.55; Mo -5.81 -3.40 1.37; Si -2.38 -3.96 -5.25; Si 5.48 3.23 -3.02; Si -4.66 -0.05 -5.28; Mo 4.37 2.56 -5.25; Mo -5.78 -3.31 -3.01; Al -2.81 1.83 6.58; Al 0.20 -3.40 6.57; Al 3.22 1.83 6.54; Si -4.67 -2.67 -5.26; Mo 0.98 0.59 -7.51; N -5.82 -3.42 3.53; Si -1.28 -0.72 -7.50; Si 6.59 3.85 -0.79; N -4.29 -2.54 5.93; Si 0.99 -2.02 -7.52; Al -2.78 -3.41 6.51; Si -1.27 1.90 -7.53; Al -4.31 -0.79 6.54; N 4.71 2.71 5.90; Si 3.22 -0.72 -7.52; Si 0.96 3.19 -7.52; Mo -1.27 -3.33 -7.49; Mo -3.54 0.59 -7.50; Si 3.24 1.90 -7.53; Si -3.53 -2.02 -7.50; N -1.28 -0.77 8.43; N 0.22 1.84 8.42; N 1.72 -0.77 8.42; Al 0.22 0.10 9.09; N -2.81 1.85 8.46; N 0.22 -3.38 8.45; N 3.23 1.85 8.41; Al -5.81 -3.40 6.55; N -2.77 -3.38 8.38; N -4.30 -0.76 8.40; Al -2.79 0.10 9.08; Al -1.28 -2.51 9.09; Si -6.90 -3.96 -5.27; Al -1.29 2.72 9.09; Al 1.73 -2.50 9.09; Al 1.72 2.72 9.04; Al 3.23 0.11 9.04; Si -0.14 -0.07 -9.78; Si 5.48 3.20 -7.53; Mo -5.79 -3.33 -7.51; Mo 2.11 -1.38 -9.77; Mo -2.41 -1.39 -9.71; Mo -0.16 2.54 -9.77; Si 2.09 1.22 -9.82; Si -0.15 -2.70 -9.78; Si -2.43 1.23 -9.78; Al -4.29 -2.51 9.00; Al 4.72 2.72 9.12; N -5.81 -3.38 8.42; Si -2.39 -4.00 -9.77; Si -4.67 -0.07 -9.78; Mo 4.36 2.54 -9.75; N 0.22 0.12 10.99; Si -4.68 -2.70 -9.78; N -2.78 0.10 10.96; N -1.29 -2.48 10.97; N -1.26 2.74 10.97; N 3.26 0.12 10.90; N 1.74 2.76 10.90; N 1.76 -2.47 10.98; Al -1.27 -0.75 11.69; Al 0.28 1.87 11.64; Al 1.77 -0.70 11.64; N -4.27 -2.49 10.85; Si -1.33 -0.77 -11.95; Mo 0.96 0.56 -12.01; Al -2.76 1.85 11.67; Al 0.24 -3.34 11.68; Al 3.19 1.83 11.64; Si 0.98 -2.05 -12.03; Si -1.30 1.88 -12.04; N 4.73 2.73 11.02; Al -4.30 -0.79 11.56; Al -2.81 -3.36 11.57; Mo -1.29 -3.34 -11.90; Mo -3.54 0.55 -11.90; Si 0.98 3.17 -12.05; Si 3.23 -0.73 -12.06; Si 3.23 1.87 -12.04; Si -3.51 -2.03 -11.94; Si -6.90 -3.99 -9.84; Al -5.75 -3.34 11.61; Si 5.43 3.15 -12.11; Mo -5.79 -3.35 -12.05"}, "run_times": ["relaxations with the learned potential PET-MAD, which propose the guest's sites, 3 runs (81 to 153 atoms): 51 to 750 s each on 16 vCPUs (AMD EPYC).", "r²SCAN relaxation, 13 runs (81 to 153 atoms): 67 to 473 s each on 8 vCPUs (AMD EPYC, Intel Xeon).", "r²SCAN single point, with a search for lower electronic states, in the DFT code, 3 runs (81 atoms): 231 to 659 s each on 8 vCPUs (AMD EPYC).", "r²SCAN single point, with a search for lower electronic states, in the DFT code (81 atoms): 121 s on 16 vCPUs (AMD EPYC).", "PBEsol stresses of the perfect crystal, for its lattice, in the DFT code (3 atoms): 20 s on 16 vCPUs (AMD EPYC).", "PBEsol single point, with a search for lower electronic states, in the DFT code (81 atoms): 225 s on 16 vCPUs (Intel Xeon).", "PBEsol single point, with a search for lower electronic states, in the DFT code, 3 runs (81 atoms): 78 to 196 s each on 8 vCPUs (AMD EPYC).", "RPBE stresses of the perfect crystal, for its lattice, in the DFT code (3 atoms): 19 s on 16 vCPUs (AMD EPYC).", "RPBE single point, with a search for lower electronic states, in the DFT code (81 atoms): 164 s on 16 vCPUs (Intel Xeon).", "RPBE single point, with a search for lower electronic states, in the DFT code, 3 runs (81 atoms): 99 to 208 s each on 8 vCPUs (AMD EPYC).", "r²SCAN single point, with a search for lower electronic states, in the DFT code, 11 runs (153 atoms): 37 to 222 s each on one H200.", "PBEsol single point, with a search for lower electronic states, in the DFT code, 5 runs (153 atoms): 19 to 67 s each on one H200.", "RPBE single point, with a search for lower electronic states, in the DFT code, 5 runs (153 atoms): 20 to 74 s each on one H200.", "r²SCAN relaxation, 10 runs (153 atoms): 25 to 57 s each on one H200.", "r²SCAN single point, with a search for lower electronic states, in the DFT code, 3 runs (81 to 432 atoms): 16 to 69 s each on one H100.", "rev-vdW-DF2 stresses of the perfect crystal, for its lattice, in the DFT code (3 atoms): 36 s on 16 vCPUs (Intel Xeon).", "rev-vdW-DF2 single point, with a search for lower electronic states, in the DFT code, 2 runs (81 atoms): 112 to 136 s each on 8 vCPUs (AMD EPYC).", "r²SCAN relaxation (432 atoms): 32 s on one H100.", "PBEsol single point, with a search for lower electronic states, in the DFT code, 2 runs (432 atoms): 35 s each on one H100.", "RPBE single point, with a search for lower electronic states, in the DFT code, 2 runs (432 atoms): 29 to 32 s each on one H100.", "rev-vdW-DF2 single point, with a search for lower electronic states, in the DFT code, 2 runs (432 atoms): 34 to 38 s each on one H100."]}